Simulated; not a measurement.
{"formula": "SrCuPdF6", "space_group": "P312", "property": "magnetic ground state among collinear orders", "method": {"name": "r²SCAN", "program": "dft", "known_error": "On insulators without a U in our tests, it told rightly whether a magnet has a net moment or is an antiferromagnet in 124 of 135, missed measured ordered moments by 0.4 μB on average, and gave an order to 9 of 22 that really have none. Its competing phases and elements may have used any of our builds. Put on one zero, their energies agreed within 0.13 meV per atom in nine of ten, but about one magnetic run in fifty ended in another state."}, "notes": ["The moments are spins alone, and a site's is that within a sphere whose radius is about 0.4 of its atom's shortest bond."], "caution": "Some of these results are doubtful; see the notes after them.", "structure": {"cell": {"a": 5.489, "c": 5.177}, "sites": [["Sr", "1a", 0, 0, 0], ["Cu", "1d", "1/3", "2/3", 0.5], ["Pd", "1f", "2/3", "1/3", 0.5], ["F", "6l", 0.0204, 0.3657, 0.282]], "relaxed_in": "r²SCAN", "starting_structure": "a calculated one from the Alexandria database"}, "values": {"magnetic_order": "antiferromagnetic", "kind_of_order_is_decided_in_this_method": true, "net_moment_μB_per_formula_unit": 0.0, "site_moments_μB": {"Cu": [0.78, -0.78], "Pd": [1.41, -1.41], "F": [0.1, -0.1, 0.05, -0.05, 0.0]}, "list_of_orders_from_another_structure_or_filling": [{"order": "the ground state's order (spins opposed in 2/3 of the Cu–Pd pairs at 3.16 Å and all of the Cu–Cu pairs at 5.19 Å)", "energy_meV_per_magnetic_atom": -65}, {"order": "spins opposed in 2/3 of the Cu–Pd pairs at 3.16 Å and none of the Cu–Cu pairs at 5.19 Å", "energy_meV_per_magnetic_atom": -65}, {"order": "spins opposed in 1/3 of the Cu–Pd pairs at 3.16 Å and all of the Cu–Cu pairs at 5.19 Å", "energy_meV_per_magnetic_atom": -50}, {"order": "parallel spins", "energy_meV_per_magnetic_atom": 0}, {"order": "Cu opposed to Pd (spins opposed in all of the Cu–Pd pairs at 3.16 Å and none of the Cu–Cu pairs at 5.19 Å)", "energy_meV_per_magnetic_atom": 2.4}]}, "ground_state": {"method": "r²SCAN", "program": "dft", "energy_above_hull_meV_per_atom": 66}, "notes_on_the_results": {"notes": ["By their coarse meshes of k-points, the list's energies can be several meV off.", "Spins are opposed in 2/3 of the Cu–Pd pairs at 3.17 Å. The spins form (101) layers 1.2 to 2.3 Å apart, two up and two down.", "This is the lowest state found from 13 collinear starts. The list's distances and energies, per Cu or Pd atom, are from rougher runs with fewer k-points, on the structure to which parallel spins first relaxed. With the two compared states relaxed and with the full k-points, this state lies 0.7 meV per Cu or Pd atom below parallel spins. The list leaves out further states, from −50 up. In the list, the states at 0 and +2.4 are metals.", "The starting structure's symmetry leaves electrons in a partly filled degenerate level, which this order's lower symmetry splits. Parallel spins weren't found with the same distortion, so the small difference between the two may hold more than a coupling of the spins.", "In its magnetic order, a distortion strains the crystal by up to 2.3% and shifts atoms by up to 0.09 Å, which is averaged out in the structure that is given. Before that averaging, Cu has 6 F (2 at 1.90, 2 at 2.09 and 2 at 2.10 Å); Pd has 6 F (4 at 2.16 and 2 at 2.21 Å).", "The list is from before parallel spins gained 142 meV per Cu or Pd atom, so its differences hold much of that gain, and aren't couplings of the spins.", "Without a U, the gap in r²SCAN of a compound with moments on an open d shell can be several times too narrow."]}}